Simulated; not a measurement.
{"formula": "Ta4MoCr", "space_group": "P4/mmm", "property": "Bader charges", "method": {"name": "r²SCAN, with Bader's analysis of the density", "program": "our DFT code", "known_error": "In our tests on over 100 crystals, our DFT code's and VASP's mean charges of an element differed by 0.01 e in the median, and by about 0.3 e at most, in perchlorates, where our DFT code's match a calculation with all the electrons."}, "notes": ["Sites are numbered by element in the order of the structure's list, and are given only where an element's atoms differ by 0.05 e or more.", "A Bader charge is not an oxidation state: in a salt it's usually smaller, and in an alloy it also counts how the atoms share the space.", "Our own script averages the atoms' charges, and gives any maximum of the density on a bond between two like atoms of a non-metal or metalloid to those atoms.", "Electrons between the atoms, as in an electride, count as an atom's unless the density has a maximum there.", "The values leave out spin–orbit coupling.", "The remaining notes are on the crystal's structure and ground state.", "r²SCAN puts the magnetic metals Cr, Fe and Co too low in energy beside many of their compounds, so one that has been made can seem unstable, most of all where that element is among its competing phases.", "r²SCAN can give a metal moments that are too large, or that the real one lacks, and can choose the wrong order."], "caution": "The crystal's structure or ground state is in some doubt; see the notes after the results.", "structure": {"cell": {"a": 3.186, "c": 9.766}, "sites": [["Ta", "2g", 0, 0, 0.3472], ["Ta", "2h", 0.5, 0.5, 0.1624], ["Mo", "1a", 0, 0, 0], ["Cr", "1d", 0.5, 0.5, 0.5]], "relaxed_in": "r²SCAN", "starting_structure": "a calculated one from the Alexandria database"}, "values": {"mean_charges_e": {"Ta": 0.22, "Mo": -0.61, "Cr": -0.27}, "charges_of_unlike_sites_e": {"Ta1": 0.16, "Ta2": 0.28}, "mean_basin_volumes_Å3": {"Ta": 17.0, "Mo": 17.5, "Cr": 13.7}}, "ground_state": {"method": "r²SCAN", "program": "our DFT code", "energy_above_hull_meV_per_atom": 44, "magnetic_order": "antiferromagnetic", "kind_of_order_is_decided_in_this_method": false}, "notes_on_the_results": {"notes": ["The remaining notes are on the crystal's structure and ground state.", "The magnetic order is undecided, since the lowest states are too close to rank with confidence."]}, "run_times": {"this_property": ["Our DFT code, r²SCAN single point with Bader charges (12 atoms, 484 k-points, spin-polarised): 31 s on 16 vCPUs (AMD EPYC)."]}}